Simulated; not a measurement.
{"property": "binding of a point defect to a dislocation", "host": "GaAs", "host_structure": "zinc-blende", "dislocation": "perfect screw dislocation", "burgers_vector": "1/2⟨110⟩, 4.01 Å long", "line": "⟨110⟩", "form": "glide set, reconstructed with a double period, which in r²SCAN lies 0.04 eV/Å above the lowest form found", "defect": "Cd in place of Ga", "series": ["Substitutes for Ga, and its vacancy, at the perfect screw dislocation (glide set) in GaAs, by defect", "Cd in place of Ga at the dislocations of GaAs, by dislocation"], "definition": "The defect's energy in the perfect crystal less that at its best place found at the core, each over the same cell without it, so that a positive value means attraction. The defect is defined by the atoms added and removed, and may take any shape. The main value has the Fermi level at the middle of each method's own gap, and on each side the charge that HSE06 makes stable there, among those found. The cores' own bands keep their filling.", "cell": "A periodic cell of 576 atoms, 16.0 Å long along the line, has two straight dislocations of opposite sign. Each lies 20 Å from the nearest other, and the cell was strained to cancel its mean stress, except along the line. They were begun undissociated, and the cell is too small for widely split partials. One dislocation takes the defect.", "method": "Plane-wave PAW DFT in our DFT code, at 0 K, with no vibrations or spin–orbit coupling. Every run has a cutoff of 330 eV (the middle of its fade, and below the program's default for many elements), with our DFT code's larger frozen core for As, and Gaussian smearing of 0.01 eV. r²SCAN relaxed the structures, at its own lattice. The values in HSE06 and a dielectric-dependent r²SCAN hybrid (8.6% exact exchange, which is 1/ε∞ in r²SCAN) are single points on those. Each supercell's energy follows our DFT code's search for lower electronic states, magnetic ones included. The reference is a perfect supercell of 576 atoms with the same length along the line. Forces are under 0.02 eV/Å, at the k-point (¼, ¼, ¼). Charged cells have Kumagai and Oba's correction, with r²SCAN's static permittivity (a mean of 13.7), and the two cells are aligned by the potential at the atoms farthest from the cores. A charge counts only where our own test finds its carriers bound to the defect, and not spread through the cell or along a core. A carrier that only a hybrid's own relaxation would trap is missed.", "search": "At the core the learned potential PET-MAD made 63 relaxations, from unlike sites and from random leaps. At each charge of the main search another learned potential relaxed 43 starts. DFT relaxed 26 structures: the lowest of those and some sites picked for their strain or bonding, and at other charges its own lowest and some with a bond opened. The perfect crystal was searched likewise, with 4 in DFT.", "known_errors": "This kind of calculation missed its small check against measurements. In Si, r²SCAN binds neutral O 44% and neutral B 90% more strongly than measured, and neutral Au 53% more weakly, though measurements average over sites. A weaker check of sites, mostly against images of nitride alloys, passed with 9 of 10: in eight cases in GaN, AlN and diamond (four from one experiment) r²SCAN puts the solute on the observed side of the core, as its size alone would, and in GaN it picks the dislocation that gathers more Al, but not the one that gathers more Mg. Binding energies in other hosts, and the charge levels, are unchecked. In 15 repeats, a cell with 1.8 times the atoms changed r²SCAN's binding by 0.025 eV (3%) on average, and by up to 0.08 eV (20%) for a charged dopant in GaAs. In 5, a longer line changed it by 0.016 eV (1%) on average. In 29 random cases, two searches from different seeds, one twice as wide and neither with exchanges of atoms, gave main values within 0.05 eV in 25. For a vacancy and an interstitial in SiC they differed by 0.6 and 0.7 eV (19 and 66%). In 6 cases the energy at some charge differed by over 0.1 eV, so the other charges and the levels are less sure. On 67 bindings in 14 semiconductors, r²SCAN in VASP differed by 0.024 eV (2%) on average, and at most by 0.18 eV (43%), for Cu in InP. That leaves out five in which VASP ended in another spin state, and those in which it gave no value. In 58 tests of r²SCAN, PBEsol and RPBE on small cells, these settings gave forces within 0.5% of those at 600 eV with the default cores.", "charge": {"at_the_core": -1, "in_the_perfect_crystal": -1}, "binding_energy_eV": {"r²SCAN": 0.5, "HSE06": 0.51, "dielectric-dependent r²SCAN hybrid": 0.52}, "agreement": "All find attraction. They span 0.02 eV, or 4% of their mean size.", "by_charge": {"+3": {"r²SCAN at the core": "leaves holes in a band", "r²SCAN in the perfect crystal": "not calculated"}, "+1": {"r²SCAN at the core": "4 As at 2.61–2.70 Å, 0.0 μB", "r²SCAN in the perfect crystal": "leaves holes in a band"}, "0": {"r²SCAN at the core": "4 As at 2.60–2.66 Å, 1.0 μB, and metastable, as freeing carriers to a band gains 0.13 eV", "r²SCAN in the perfect crystal": "leaves holes in a band"}, "−1": {"r²SCAN at the core": "4 As at 2.60–2.65 Å, 0.0 μB", "r²SCAN in the perfect crystal": "4 As at 2.58 Å, 0.0 μB", "binding_eV": {"r²SCAN": 0.5, "HSE06": 0.51}}, "−2": {"r²SCAN at the core": "leaves electrons in a band", "r²SCAN in the perfect crystal": "not calculated"}}, "charge_levels": {"about": "Transitions between the charges that count, in eV above the perfect crystal's valence edge, so with no shallow, hydrogen-like ones. HSE06 has only the charges that r²SCAN makes stable, or nearly so, in or near its gap, at the core or in the crystal. The core's are given only within the window in which the clean core stays neutral, as judged by the clean array's bands and by opening a bond to trap two carriers. Here it's narrowed by a deeper trap, which separate runs found by relaxing a guest's charged form without the guest.", "r²SCAN": {"crystal's_gap": 0.96, "in_the_perfect_crystal": "none found", "window": [0.14, 0.79], "at_the_core": {"+1/−1": 0.19}, "binding_eV_with_the_Fermi_level_at_the_window's_ends": [0.59, 0.5]}, "HSE06": {"crystal's_gap": 1.36, "in_the_perfect_crystal": "none found", "window": [0.17, 1.1], "at_the_core": {"+1/−1": 0.44}, "binding_eV_with_the_Fermi_level_at_the_window's_ends": [1.06, 0.51]}}, "by_place": {"about": "r²SCAN's binding at each unlike place that it relaxed, with the charge −1 there and in the perfect crystal.", "columns": ["x from the core's middle (Å)", "y", "the clean site's volume (% over the crystal's)", "nearest atoms", "binding (eV)"], "rows": [[2.7, 0.5, 5.6, "4 As at 2.60–2.65 Å", 0.5], [0.5, -2.7, 5.7, "4 As at 2.60–2.65 Å", 0.5], [-3.0, -2.7, 2.5, "4 As at 2.57–2.65 Å", 0.32], [-3.0, -2.6, 2.4, "4 As at 2.57–2.67 Å", 0.29], [-1.0, 0.7, 5.5, "3 As + 1 Ga at 2.58–2.67 Å", 0.13], [9.8, -9.3, 0.2, "4 As at 2.58 Å", 0.02, "between the dislocations"], [-4.4, 0.6, -3.1, "4 As at 2.55–2.62 Å", -0.1]]}, "structures_in_r²SCAN": {"about": "Of the main states. Atoms are given in Å from the guest, with z along the line, and at the core y normal to {111}. The crystal's nearest neighbours are 2.45 Å apart. A Löwdin charge depends on its basis, and suits only a comparison of the two places.", "clean_core": {"period_ang": 8.02, "in_8.02_ang_of_line": {"rings_of_3_4_5_or_7_atoms": {"5": 4, "7": 8}, "atoms_without_their_four_usual_neighbours": {"As bonded to 1 As and 3 Ga": 2, "Ga bonded to 3 As and 1 Ga": 2}}, "shortest_and_longest_bonds_ang": {"Ga–As": [2.39, 2.62], "As–As": [2.59, 2.59], "Ga–Ga": [2.61, 2.61]}, "least_and_greatest_bond_angle_deg": [91, 127]}, "at_the_core": {"ang_from_the_core's_middle": 2.7, "clean_site's_Voronoi_volume_percent_over_the_crystal's": 5.6, "clean_site's_neighbours": {"As": 4}, "electron's_potential_energy_at_the_clean_site_over_the_far_atoms'_eV": -0.14, "nearest_atoms": "4 As at 2.60–2.65 Å", "ang_off_its_site": 0.07, "host_atoms_that_moved_over_0.3_bonds": 0, "Lowdin_charge_e": 1.27, "moment_added_to_the_cell_muB": 0.0, "charge_correction_eV": 0.05, "atoms": ["Cd 0.00 0.00 0.00", "As 1.21 -0.83 2.15", "As 1.42 -0.94 -2.00", "As -2.19 -0.98 -1.11", "As -0.09 2.50 0.88", "Ga -1.29 3.30 -1.01", "Ga -3.77 0.17 0.37", "Ga 0.17 -0.02 -3.81", "Ga 1.31 -3.25 1.76", "As -0.07 2.40 -3.17", "Ga 2.21 3.28 0.64", "Ga 3.62 -0.01 -1.86", "Ga -2.20 -3.36 -0.76", "Ga 3.49 0.00 2.20", "Ga 0.20 0.00 4.24", "Ga 1.36 -3.34 -2.32", "As -2.09 -0.95 -3.63", "As -1.03 -3.98 1.41"]}, "in_the_perfect_crystal": {"nearest_atoms": "4 As at 2.58 Å", "ang_off_its_site": 0.0, "host_atoms_that_moved_over_0.3_bonds": 0, "Lowdin_charge_e": 1.29, "moment_added_to_the_cell_muB": 0.0, "charge_correction_eV": 0.06, "atoms": ["Cd 0.00 0.00 0.00", "As 1.22 -0.86 2.10", "As 1.22 -0.86 -2.10", "As 0.00 2.58 0.00", "As -2.43 -0.86 0.00", "Ga 0.03 -0.02 4.02", "Ga 0.03 -0.02 -4.02", "Ga -3.50 -0.02 -2.00", "Ga -3.50 -0.02 2.00", "Ga -1.15 3.31 2.00", "Ga -1.15 3.31 -2.00", "Ga 2.31 3.31 0.00", "Ga -2.35 -3.28 0.00", "Ga 3.48 -0.02 2.03", "Ga 3.48 -0.02 -2.03", "Ga 1.18 -3.28 2.03", "Ga 1.18 -3.28 -2.03"]}}, "run_times": ["r²SCAN relaxation of the host alone in the dipole's cell, with a search for lower electronic states, in our DFT code (576 atoms): 50 s on one H100.", "a search of a defect's sites and shapes, with the learned potential PET-MAD, 2 runs (576 atoms): 208 to 431 s each on 16 vCPUs (AMD EPYC).", "r²SCAN relaxation of the defect in the dipole's cell, with a search for lower electronic states, in our DFT code, 26 runs (576 atoms): 48 to 158 s each on one H100.", "relaxations with a learned potential, and not DFT, 8 runs (576 atoms): 4 to 9 s each on one shared H100.", "r²SCAN relaxation of the host after the guest has left, in the dipole's cell, with a search for lower electronic states, in our DFT code (576 atoms): 71 s on one H100.", "HSE06 single point of the defect in the dipole's cell, with a search for lower electronic states, in our DFT code, 3 runs (576 atoms): 98 to 104 s each on one H100.", "HSE06 single point of the host alone in the dipole's cell, with a search for lower electronic states, in our DFT code (576 atoms): 85 s on one H200.", "r²SCAN relaxation of carriers that the clean core traps, in the dipole's cell, with a search for lower electronic states, in our DFT code, 3 runs (576 atoms): 52 to 392 s each on one H200.", "HSE06 single point of carriers that the clean core traps, in the dipole's cell, with a search for lower electronic states, in our DFT code, 2 runs (576 atoms): 87 to 94 s each on one H200.", "r²SCAN relaxation of carriers that the clean core traps, in the dipole's cell, with a search for lower electronic states, in our DFT code (576 atoms): 57 s on one H100.", "dielectric-dependent r²SCAN hybrid single point of the defect in the dipole's cell, with a search for lower electronic states, in our DFT code (576 atoms): 129 s on one H100.", "dielectric-dependent r²SCAN hybrid single point of the host alone in the dipole's cell, with a search for lower electronic states, in our DFT code (576 atoms): 117 s on one H200.", "r²SCAN relaxation of the host alone in the perfect supercell, with a search for lower electronic states, in our DFT code (576 atoms): 41 s on one H100.", "r²SCAN relaxation of the defect in the perfect supercell, with a search for lower electronic states, in our DFT code, 4 runs (576 atoms): 44 to 88 s each on one H100.", "HSE06 single point of the defect in the perfect supercell, with a search for lower electronic states, in our DFT code (576 atoms): 101 s on one H100.", "HSE06 single point of the host alone in the perfect supercell, with a search for lower electronic states, in our DFT code (576 atoms): 87 s on one H200.", "dielectric-dependent r²SCAN hybrid single point of the defect in the perfect supercell, with a search for lower electronic states, in our DFT code (576 atoms): 128 s on one H100.", "dielectric-dependent r²SCAN hybrid single point of the host alone in the perfect supercell, with a search for lower electronic states, in our DFT code (576 atoms): 114 s on one H200."]}